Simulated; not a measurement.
{"formula": "Hf2MoAu", "space_group": "P4/mmm", "property": "electric field gradients and quadrupole couplings", "method": {"name": "r²SCAN", "program": "dft", "known_error": "These runs use's own PAW data, which differ from the ground state's."}, "notes": ["The gradients are for atoms at rest. Vzz is the tensor's principal value of largest size. A coupling is the size of eQVzz/h, for the isotope's tabulated quadrupole moment Q (Stone, IAEA, INDC(NDS)-0833, 2021).", "Spin–orbit coupling is left out, which can move the gradients at and beside Hf and Au. In our tests it moved some heavy elements' by next to nothing, and Bi's in Bi₂Se₃ by over half."], "caution": "Some of these results are doubtful; see the notes after them.", "structure": {"cell": {"a": 3.383, "c": 6.543}, "sites": [["Hf", "2g", 0, 0, 0.2351], ["Mo", "1c", 0.5, 0.5, 0], ["Au", "1d", 0.5, 0.5, 0.5]], "relaxed_in": "r²SCAN", "starting_structure": "a calculated one from the Open Quantum Materials Database"}, "values": {"sites": {"Hf": {"Vzz_1e21_V_per_m2": 8.08, "asymmetry": 0.0, "isotope": "177Hf", "quadrupole_coupling_size_MHz": 658, "highest_NQR_line_MHz": 141}, "Mo": {"Vzz_1e21_V_per_m2": 11.1, "asymmetry": 0.0, "isotope": "95Mo", "quadrupole_coupling_size_MHz": 5.92, "highest_NQR_line_MHz": 1.78}, "Au": {"Vzz_1e21_V_per_m2": -24.9, "asymmetry": 0.0, "Vzz_axis": "along c (towards a neighbouring Mo)", "isotope": "197Au", "quadrupole_coupling_size_MHz": 330, "highest_NQR_line_MHz": 165}}}, "ground_state": {"method": "r²SCAN", "program": "dft", "energy_above_hull_meV_per_atom": 0, "magnetic_order": "none"}, "notes_on_the_results": {"notes": ["By Löwdin's projections in the DFT code, Au's d orbitals hold 9.51 electrons, and dxy + dx²−y² − (dxz + dyz)/2 − dz² is +0.03, with z along the axis of Vzz. These counts move charge from anions to cations, so they compare only between sites with like neighbours, and to about 0.03 electron. A positive imbalance makes Vzz more positive, but uneven p orbitals, which aren't counted, often outweigh it.", "The gradient at Au is less sure than the known error says. Those of linear gold(I) were 11 to 38% too small, and those of square-planar gold(III) up to 1.9 mm/s off, most of all where the measured one is near zero.", "At Hf and Mo, a coarser mesh of k-points may change the gradient by up to a quarter, or by 0.04 × 10²¹ V/m² where it is small."]}, "run_times": {"this_property": ["r²SCAN single point with electric field gradients (4 atoms, 12,696 k-points): 3.0 min on 4 vCPUs (Intel Xeon).", "r²SCAN single point with electric field gradients on a coarser k-mesh as a check (4 atoms, 5,202 k-points): 50 s on 4 vCPUs (Intel Xeon).", "r²SCAN single point (4 atoms, 2,744 k-points): 25 s on 4 vCPUs (AMD EPYC).", "Together these used 17 vCPU-minutes."]}}